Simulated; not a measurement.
{"material": "amorphous Hf₆₀Zr₃₃Sr₇ oxide", "nominal_atomic_percent": {"Hf": 20.48, "O": 65.87, "Sr": 2.39, "Zr": 11.26}, "how_its_cells_were_made": "The learned potential PET-MAD-S 1.6 cooled 6 melts of about 98 atoms (starting temperature 4400 to 4500 K) at 97 to 300 K/ps, with its pressure corrected to DFT's, to 45% of their starting temperature, and then to 300 K in a few ps. VASP, in r²SCAN+rVV10 without spin, then relaxed each glass's atoms and volume at 0 K. Springs kept the hot anions from pairing. So fast a quench leaves more disorder than a real glass has, and the composition may really crystallise or unmix.", "cell": "Number 1 of 6. One cell's values scatter about the glass's.", "atoms_in_the_cell": {"Hf": 20, "O": 64, "Sr": 2, "Zr": 11}, "structure": {"method": "A learned potential's quench, last relaxed in r²SCAN+rVV10 by our DFT code.", "cubic_cell_side_angstrom": 10.653, "positions_angstrom": {"Hf": [[5.12, 5.86, 3.38], [3.36, 6.96, 0.88], [7.48, 3.68, 3.67], [4.91, 3.88, 0.72], [2.48, 4.01, 3.63], [7.84, 6.8, 4.79], [8.48, 1.44, 6.2], [1.88, 1.99, 0.14], [10.1, 2.14, 2.2], [10.17, 4.49, 5.07], [6.68, 0.95, 1.43], [6.95, 4.2, 8.88], [9.19, 9.7, 3.92], [1.2, 2.94, 7.18], [0.31, 10.11, 7.24], [9.37, 2.08, 9.45], [3.52, 0.21, 7.17], [8.83, 7.41, 7.65], [1.26, 9.6, 2.29], [3.83, 10.03, 10.34]], "O": [[0.08, 8.06, 7.05], [7.88, 10.11, 2.06], [7.65, 8.22, 0.39], [4.51, 9.84, 5.74], [3.16, 3.5, 7.17], [9.15, 5.89, 6.15], [1.35, 3.58, 5.24], [4.89, 8.36, 0.5], [5.39, 4.71, 7.64], [2.61, 0.17, 1.19], [2.88, 0.87, 9.33], [3.57, 5.05, 2.06], [0.32, 9.5, 9.26], [7.66, 2.46, 8.06], [8.69, 7.76, 3.15], [6.47, 5.23, 4.81], [6.93, 2.73, 5.34], [0.31, 3.46, 0.95], [4.97, 1.7, 7.14], [3.82, 5.08, 4.79], [4.22, 7.52, 2.75], [0.87, 5.42, 3.66], [6.8, 7.58, 6.7], [4.8, 9.94, 8.47], [9.0, 4.08, 9.54], [3.86, 2.48, 4.43], [1.19, 4.83, 8.11], [0.38, 8.57, 3.89], [1.9, 6.03, 10.23], [7.51, 6.22, 8.97], [9.8, 5.87, 1.0], [7.59, 0.17, 4.63], [4.82, 2.02, 1.57], [6.81, 4.55, 0.23], [9.71, 0.91, 7.94], [8.61, 8.57, 5.57], [1.75, 7.57, 1.99], [10.52, 0.34, 2.92], [1.68, 1.03, 6.81], [5.84, 4.06, 2.62], [5.68, 0.14, 10.57], [8.45, 9.0, 8.71], [2.03, 2.35, 2.42], [5.37, 10.43, 2.62], [4.52, 5.7, 10.22], [10.3, 8.75, 1.27], [10.15, 6.69, 9.16], [8.05, 2.4, 2.0], [10.37, 1.02, 0.38], [7.94, 0.83, 10.24], [0.69, 2.67, 9.23], [8.81, 5.25, 3.66], [6.58, 6.47, 1.97], [9.96, 0.14, 5.57], [2.23, 9.26, 7.33], [6.24, 7.99, 4.14], [3.06, 3.5, 10.37], [7.2, 0.12, 7.15], [9.45, 2.84, 4.06], [2.67, 8.42, 10.15], [2.59, 10.13, 3.72], [5.66, 2.78, 9.69], [9.87, 3.15, 6.6], [3.12, 6.77, 7.83]], "Sr": [[2.72, 8.05, 5.08], [5.43, 7.52, 8.66]], "Zr": [[6.21, 0.99, 8.74], [3.26, 4.96, 8.64], [10.51, 6.92, 2.59], [6.5, 9.44, 5.75], [0.22, 4.88, 10.0], [6.3, 8.53, 2.05], [1.37, 7.66, 8.71], [7.93, 6.25, 0.37], [3.71, 0.96, 3.05], [9.22, 9.63, 10.46], [4.93, 3.48, 6.03]]}}, "density": {"method": "The volume that VASP's r²SCAN+rVV10 gave after the learned potential's quench.", "known_error": "It was 4% from the measured density (root mean square) in 45 oxide glasses and dense films.", "g_per_cm3": 7.93}, "thermal_conductivity": {"method": "Calculated by the harmonic theory of Allen and Feldman, in r²SCAN+rVV10 without spin, by our plane-wave PAW DFT code. That relaxed the cell's atoms again at its volume, to 0.003 eV/Å, and found its force constants by perturbation theory, at 500 eV and Γ. They were interpolated to 4×4×4 wavevectors, with the long-ranged forces of the Born charges. A mode's diffusivity sums its couplings to the others by the heat flux, and we gave that sum's delta function a Gaussian's standard deviation of 1.2 meV, which is four spacings of the lower half of the modes. The modes have Bose–Einstein statistics, and the structure is frozen at every temperature. Anharmonicity, the long free paths of sound waves, any electrons' heat and a film's interfaces are left out.", "known_error": "It usually reads low, and it failed its check on films. For about 55 bulk oxide glasses at room temperature, it gave a median 0.8 of the measured value, and 0.65 to 1.1 for eight in ten. About a quarter of those were measured as diffusivities, which we multiplied by our own heat capacities. For 19 oxide and nitride films the median was 0.8 too, but that range was 0.5 to 1.6, and it predicted the changes between one laboratory's films no better than assuming none. In–Zn and In–Ga–Zn oxides read 0.45 to 0.75, and no oxide of Hf or Zr could be checked. Other temperatures are nearly unchecked, and the cold values can be much lower still, as Si₃N₄'s was at 100 K.", "at_300_k_w_per_m_k": 0.848, "along_x_y_and_z_at_300_k_w_per_m_k": [0.897, 0.877, 0.769], "by_temperature_w_per_m_k": {"100 K": 0.403, "150 K": 0.569, "200 K": 0.694, "250 K": 0.784, "300 K": 0.848, "400 K": 0.926, "500 K": 0.969, "600 K": 0.995}}, "dielectric_response": {"method": "Perturbation theory in r²SCAN+rVV10 by our DFT code, on a shifted 2×2×2 mesh, with the ions' part from the harmonic modes at Γ. One soft mode can dominate that part in a cell.", "known_error": "These weren't themselves checked against measurements. In 356 oxide cells both constants were a median 2% above those of a method in VASP, whose static constant erred by about 25% against measured oxides. That one was 1.6 to 1.8 times too high for five of nine films with much La or Zr, and only 0.4 to 0.6 of the four highest measured constants, those of Nb₂O₅, SrTa₂O₆, LaLuO₃ and a bismuth borate.", "electronic_dielectric_constant": 4.46, "static_dielectric_constant": 21.2, "mean_born_charges_e": {"Hf": 4.95, "O": -2.52, "Sr": 2.73, "Zr": 5.13}}, "notes_on_the_results": {"remarks": ["1 of the 6 melts showed Bragg peaks at first, and ended amorphous only when cooled again, faster."]}, "run_times": ["r²SCAN+rVV10 relaxation, perturbation theory with a field and Allen–Feldman sums in our DFT code (97 atoms): 699 s on 16 vCPUs (AMD EPYC)."]}